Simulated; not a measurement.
{"fragment": "CHCHCHCHCH", "formula": "C5H5", "face": "TiN(100)", "about": "Part of a network of reactions for the thermal atomic layer deposition of TiN on itself. The slab was cut from the crystal at rev-vdW-DF2's lattice (a = 4.230 Å), and is 6.4 Å thick, with its lowest 50% of atoms held and N and Ti outermost. In rev-vdW-DF2 it had the lowest surface energy of 6 endings with the film's own formula, of 6 low-index faces that aren't polar, each in its smallest cell. In rev-vdW-DF2's tests of this slab with Cl, CO and an adatom, a finer k-mesh than the energies' moved an energy of adsorption by up to 0.03 eV (1.4%), a wider cell (where the site was the same) by 0.010 eV (0.5%), and more held layers by 0.12 eV (6.2%), where the percentages are of those energies' mean size. Its low work function can bring the program's warning of density in the vacuum, but 7.5 Å more vacuum moved the energies of NH₃, NH₂ and Br by under 0.001 eV (0.1% of their binding). Vibrations are taken on a rigid slab, so by the reduced mass the stretch of a bond to one of its N, other than H's, can be a quarter or more too low.", "method": "Plane-wave PAW DFT. rev-vdW-DF2 made the structures and vibrations, from starts that learned potentials proposed, and r²SCAN+rVV10, optB88-vdW and RPBE are single points on those structures. optB88-vdW is close kin to rev-vdW-DF2, so their agreement shows little, and RPBE has no dispersion, so it binds large fragments too weakly. A star marks what is adsorbed. Each fragment is alone in its cell on a clean face, where a film that grows is crowded and rough. Energies are electronic, with no zero-point energy unless they say so. The slab is Ti48N48, with its lowest 48 atoms held, in a cell of 1.07 nm² by 25 Å, with a dipole correction. Its k-mesh is 2×2 shifted for structures and 3×3 for energies, which are extrapolated from a Gaussian smearing of 0.2 eV. Each energy had a search for lower electronic states. rev-vdW-DF2's also tested for a magnet, and the other methods have spin only where it found one. Free molecules and solids were relaxed in rev-vdW-DF2 too, in cells and meshes of their own, and each method has one cutoff for them and the slab. Atoms count as bonded within 1.22 times the sum of their covalent radii plus 0.1 Å, and hollows of different stacking aren't told apart. Wavenumbers are with the slab held still, so by the reduced mass the stretch of a bond to one of its atoms is too low, by up to about half where that atom is much the lighter.", "search": "The learned potential PET-MAD relaxed 112 starts, which were made by docking it at random sites. It then tried 96 changes to the lowest. Another learned potential relaxed 144 more starts. DFT relaxed 5 of the proposed structures.", "known_errors": ["Against 9 binding energies of H, O and small molecules on Ru, Rh and Ir, derived from measurements, the mean absolute error was 0.33 eV (29% of the mean size) in rev-vdW-DF2, 0.49 (43%) in r²SCAN+rVV10, 0.33 (29%) in optB88-vdW and 0.29 (25%) in RPBE. In rev-vdW-DF2, all of them were too strong. RPBE's error is mostly that of NH₃ and two alkanes, which it binds too weakly or not at all. In rev-vdW-DF2, 7 differences between them of over 0.2 eV (0.61 on average) were 25% off, and 100% had the right sign. So rev-vdW-DF2 missed our pass mark (0.2 eV and 25%, with differences under 50% off and 85% right in sign). Trends between faces are barely tested. No measured case had a halogen, a precursor or a large ligand, or was on Mo or a compound.", "A random 75 early fragments were searched again, about three times as hard and from another seed. In rev-vdW-DF2 that found a state over 0.1 eV lower (3% of a mean formation energy) in 6 of them, by at most 0.8 eV. The larger ones among them had had about 50 to 65 starts on PET-MAD, where later ones have 112."], "first_starts_that_became_something_else_on_PET-MAD": {"(Cp)*": 10, "CHCHCH* + C2H2*": 2, "cyclo[CH(CHCH)CHCH]*": 1}, "formation_energy_eV": {"reaction": "5 CH4(g) → CHCHCHCHCH* + 7.5 H2(g)", "rev-vdW-DF2": 7.02, "r²SCAN+rVV10": 7.41, "optB88-vdW": 6.72, "RPBE": 8.41, "range": "1.69 eV, 23% of their mean size (0.69 eV without RPBE)", "signs": "agree"}, "in_rev-vdW-DF2": {"bonded": "C to 1 Ti (×3); H to 1 Ti", "bonds_to_the_slab_Å": {"C1–Ti(s)": [2.11], "C5–Ti(s)": [2.39], "H6–Ti(s)": [1.99], "C9–Ti(s)": [2.11]}, "own_bonds_Å": {"C1–C3": 1.39, "C3–C5": 1.44, "C5–C7": 1.44, "C7–C9": 1.39}, "bader_charge_e": -1.24, "bader_charges_e": {"C1": -0.44, "C3": -0.04, "C5": -0.2, "C7": -0.04, "C9": -0.45}, "work_function_eV": {"clean": 3.17, "with_it": 3.96}, "d_band_centre_of_the_bonded_atoms_when_clean_eV": 0.79, "largest_move_of_a_slab_atom_Å": 0.34, "wavenumbers_cm-1": "93 136 148 244 255 326 356 392 428 517 539 650 701 899 908 938 1018 1060 1117 1197 1246 1264 1280 1427 1437 2821 2913 2916 2942 2947", "poses_and_their_eV_above_it_on_the_structures_mesh": [["C to 1 Ti (×3); H to 1 Ti", 0.0], ["C to 1 N and 1 Ti; C to 1 Ti (×2)", 0.14], ["C to 2 Ti; C to 1 Ti (×2)", 0.25], ["C to 1 Ti (×3)", 0.33], ["C to 1 N and 1 Ti; C to 1 Ti (×2)", 0.43]], "structure_Å": "C1 0.00 0.00 2.24; H2 -0.28 -0.85 2.89; C3 0.83 0.92 2.86; H4 1.23 0.69 3.86; C5 1.28 2.16 2.29; H6 0.49 2.69 1.71; C7 2.25 3.06 2.86; H8 2.62 2.77 3.86; C9 2.78 4.18 2.24; H10 3.46 4.76 2.89; Ti(s) -0.46 -0.22 0.19; Ti(s) 1.19 2.22 -0.09; Ti(s) 2.81 4.68 0.19"}, "run_times": ["a search for a fragment's poses with the learned potential PET-MAD (106 atoms): 465 s on 16 vCPUs (AMD EPYC).", "relaxations with a learned potential, and not DFT (106 atoms): 22 s on one shared H100.", "rev-vdW-DF2 relaxation of a slab, 6 runs (96 to 106 atoms): 72 to 368 s each on 16 vCPUs (AMD EPYC, Intel Xeon).", "rev-vdW-DF2 single point on a slab, with a search for lower electronic states, 3 runs (96 to 106 atoms): 53 to 713 s each on 16 vCPUs (AMD EPYC, Intel Xeon).", "r²SCAN+rVV10 single point on a slab, with a search for lower electronic states, 2 runs (96 to 106 atoms): 141 to 174 s each on 16 vCPUs (AMD EPYC).", "optB88-vdW single point on a slab, with a search for lower electronic states, 2 runs (96 to 106 atoms): 53 to 107 s each on 16 vCPUs (AMD EPYC, Intel Xeon).", "RPBE single point on a slab, with a search for lower electronic states, 2 runs (96 to 106 atoms): 57 to 125 s each on 16 vCPUs (AMD EPYC, Intel Xeon).", "rev-vdW-DF2 force constants of an adsorbate by finite differences in the DFT code, 2 runs (106 atoms): 724 to 796 s each on 16 vCPUs (Intel Xeon)."]}